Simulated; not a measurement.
{"formula": "SrInAlTe4", "space_group": "P4/nbm", "property": "band gap under pressure", "method": {"name": "r²SCAN+rVV10, from cells of slightly less and more volume with the shape and atoms relaxed, at 0 K", "program": "dft", "known_error": "In our tests of r²SCAN on nine mostly stiff crystals without moments, the gap's dE/d ln V was on average 1.0 eV from the measured one and its dE/dP 7 meV per GPa, though a soft crystal's error per GPa can be many times that."}, "notes": ["The slopes leave out spin–orbit coupling, which can change them.", "The remaining notes are on the crystal's structure and ground state.", "Without spin–orbit coupling, a narrow gap in r²SCAN+rVV10 of a compound of Sb, Te, Hg or Tl can be too wide as well as too narrow.", "With spin–orbit coupling a gap in r²SCAN+rVV10 is usually too narrow, so it needn't be nearer the real one than the gap without."], "caution": "Some of these results are doubtful; see the notes after them.", "structure": {"origin_choice": 2, "cell": {"a": 8.339, "c": 7.005}, "sites": [["Sr", "2a", 0.25, 0.25, 0], ["In", "2d", 0.75, 0.25, 0.5], ["Al", "2c", 0.75, 0.25, 0], ["Te", "8m", 0.073, 0.927, 0.2329]], "relaxed_in": "r²SCAN+rVV10", "starting_structure": "a calculated one, made by putting other elements into a structure from the Materials Project or the Crystallography Open Database and relaxing it with the learned potential PET-OMat"}, "values": {"gap_slope_with_pressure_meV_per_GPa": -23.6, "gap_slope_with_log_volume_eV": 0.63, "least_direct_gap_slope_with_log_volume_eV": 0.22, "hydrostatic_bulk_modulus_GPa": 26.5}, "ground_state": {"method": "r²SCAN+rVV10", "program": "dft", "energy_above_hull_meV_per_atom": 0, "band_gap_eV": 1.12, "band_gap_with_spin_orbit_eV": 0.97, "magnetic_order": "none"}, "notes_on_the_results": {"notes": ["With 2% less and more volume (steps of 0.02 in ln V), and the shape and atoms relaxed, the pressure changes by +0.56 and −0.50 GPa, which is a bulk modulus of 26.5 GPa. Each 1% of volume changes a by 0.39% and c by 0.22%.", "The r²SCAN+rVV10 gap changes by −12 meV when squeezed and by +13 meV when stretched, so dE/d ln V is 0.63 eV and dE/dP is −23.6 meV per GPa.", "The least direct gap changes by −8 meV when squeezed and by +1 meV when stretched, so its dE/d ln V is 0.22 eV and its dE/dP is −8.2 meV per GPa. The two sides differ, so that slope is rough.", "A slope of under 1 eV in the volume is within the method's error, so even its sign is unsure."]}, "run_times": {"this_property": ["r²SCAN+rVV10 relaxation in a fixed cell, 5 runs (14 atoms, 96 k-points): from 14 s (2 steps) to 31 s (4 steps) on 16 vCPUs (AMD EPYC), summing to 95 s.", "r²SCAN+rVV10 single point with band energies, 3 runs (14 atoms, 24 k-points): from 13 s (bands at 32 k-points) to 23 s (bands at 26 k-points) on 16 vCPUs (AMD EPYC), summing to 52 s.", "Together these used 39 vCPU-minutes."]}}